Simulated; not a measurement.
{"formula": "La2AgGa2", "space_group": "C2/m", "property": "orbital make-up of the electronic states", "method": {"name": "r²SCAN, with Löwdin's projections of the states", "program": "our DFT code", "known_error": "In our tests on 61 crystals, our DFT code and VASP agreed within 0.05 eV on a centre and 1 point on a share nine times in ten, but another choice of orbitals often changes a share by 10 to 60% of itself, and typically moves a centre by 0.1 eV, or by 0.3 for an early metal's d and 0.7 for a metal's p."}, "notes": ["Our DFT code projects the states on free atoms' orbitals, made orthogonal by Löwdin's method, and our own script averages over energy, so counts and shares are approximate.", "A shell's centre is the mean energy of the middle 80% of its filled states, over all its element's atoms, and its marks are the means around their 10% and 90% points. Its count includes its share of the bonds, so a formally empty shell has one too.", "Energies are from the Fermi level, and states are counted down to −12 eV, or −17 for La 5d, Ga 4s and Ga 4p. A shell may have gaps between its marks, so its centre is a mean and needn't be a level. Weight in a distant band can pull a mark far out, and the centre too.", "Densities of states are of both spins, and are converged to about 5%, except beside narrow peaks and in dips. Those at the Fermi level are averaged over about 0.1 eV, so beside a steep edge they take in its tail.", "The rest of the states lies in shells that aren't named, such as most elements' outer s, or in no orbital, as between the atoms. Most metals' empty p shells aren't projected on, so their neighbours' counts and shares take in part of that weight.", "The d shell of La is wide enough to take in part of the neighbours' states, so its weight in the filled states and at the Fermi level can be too high.", "The f shell of La is empty in the free atom, so its count is mixed in from other states, and its weight in the filled states and at the Fermi level depends much on the projection."], "values": {"filled_shells": {"La 5d": {"electrons_per_atom": 2.1, "centre_eV": -1.78, "lower_mark_eV": -5.8, "upper_mark_eV": -0.2}, "La 4f": {"electrons_per_atom": 0.1, "centre_eV": -1.19, "lower_mark_eV": -4.7, "upper_mark_eV": -0.2}, "Ag 4d": {"electrons_per_atom": 9.7, "centre_eV": -5.1, "lower_mark_eV": -5.7, "upper_mark_eV": -4.5}, "Ga 4s": {"electrons_per_atom": 1.2, "centre_eV": -6.06, "lower_mark_eV": -7.6, "upper_mark_eV": -2.9}, "Ga 4p": {"electrons_per_atom": 2.3, "centre_eV": -1.63, "lower_mark_eV": -5.0, "upper_mark_eV": -0.3}}, "states_at_the_fermi_level_per_eV_per_atom": 0.69, "mean_states_per_eV_per_atom_in_ranges_from_the_fermi_level": {"−1.5 to 0 eV": 0.79, "−0.3 to 0 eV": 0.74, "0 to 0.3 eV": 0.63, "0 to 1.5 eV": 0.69}, "shares_at_the_fermi_level_percent": {"La 5d": 49, "Ga 4p": 36, "La 4f": 6, "Ag 4d": 2, "Ga 4s": 1, "the rest": 7}, "states_at_the_fermi_level_per_eV_per_atom_of_its_element": {"La 5d": 0.84, "La 4f": 0.097, "Ag 4d": 0.066, "Ga 4s": 0.016, "Ga 4p": 0.61}}, "structure": {"cell": {"a": 10.99, "b": 4.675, "c": 11.342, "beta": 118.71}, "sites": [["La", "4i", 0.0811, 0, 0.39], ["La", "4i", 0.3039, 0, 0.8331], ["Ag", "4i", 0.3893, 0, 0.1553], ["Ga", "4i", 0.0699, 0, 0.9386], ["Ga", "4i", 0.3749, 0, 0.3942]], "relaxed_in": "r²SCAN", "starting_structure": "a calculated one from the Alexandria database"}, "ground_state": {"method": "r²SCAN", "program": "our DFT code", "energy_above_hull_meV_per_atom": 30, "magnetic_order": "none"}, "notes_on_the_results": {"notes": ["Within 1.5 eV of the Fermi level the density of states, per eV and atom and averaged over about 0.1 eV, is highest (1.04) at +0.50 eV. It stays above half of that from −1.48 to +0.72 eV. Within 1.5 eV of the Fermi level it is lowest (0.45) at +0.80 eV."]}, "run_times": {"this_property": ["Our DFT code, r²SCAN single point with density of states (10 atoms, 9×9×9 k-mesh, 16×16×16 k-mesh for the density of states): 2.2 min on 16 vCPUs (AMD EPYC)."]}}